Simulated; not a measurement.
{"formula": "Pd2GaAl8", "space_group": "C2/m", "property": "optical response and colour of a metal", "method": {"name": "r²SCAN", "program": "dft", "known_error": "In our tests on 21 metals, its reflectance near 633 nm missed the measured one by 4 percentage points in the median, but by 19 to 28 in copper, TiN and AuAl₂, and in an earlier test by 38 in VN."}, "notes": ["The spectrum is that of independent particles, without local fields or spin–orbit coupling. The free electrons' damping isn't calculated, but taken as 0.1 eV. The transitions between bands are smeared by 0.1 eV, and their lifetimes, which would smooth peaks and dips, are left out.", "A reflectance is a flat surface's at normal incidence, and the colour is that of its mirror reflection in daylight. They and ε are means over polarisations. The film is free-standing and has that mean ε, and the sunlight is AM1.5G. The sphere is far smaller than the wavelength, and a value for a range is a mean over photon energy.", "The lowest plasmon is taken as the first energy at which ε₁ rises through zero with an ε₂ under 2, or under 5 if that zero is sharp. The strongest peak of energy loss can lie far higher. Over 8 eV ε₁ often grazes zero, so the plasmon can be many eV wide, and another zero could have counted. Its energy hasn't been tested against measurement."], "structure": {"cell": {"a": 6.972, "b": 14.459, "c": 4.746, "beta": 132.64}, "sites": [["Pd", "4g", 0, 0.3442, 0], ["Ga", "2a", 0, 0, 0], ["Al", "4h", 0, 0.1023, 0.5], ["Al", "4i", 0.4418, 0, 0.6904], ["Al", "8j", 0.25, 0.3149, 0.7526]], "relaxed_in": "r²SCAN", "starting_structure": "a calculated one from the Alexandria database"}, "values": {"unscreened_plasma_energy_of_free_electrons_eV": 4.75, "least_unscreened_plasma_energy_over_polarisations_eV": 4.2, "polarisation_of_plasmon_and_onset": "in the direction in which the crystal conducts best", "lowest_plasmon_eV": 16.64, "interband_onset_eV": null, "reflectance_percent": {"450 nm": 72, "550 nm": 69, "633 nm": 68, "650 nm": 68}, "permittivity_at_633_nm": {"ε1": -7.5, "ε2": 41}, "interband_ε2": {"0.5 eV": 64, "0.75 eV": 61, "1 eV": 58, "1.25 eV": 62, "1.5 eV": 56, "2 eV": 41, "3 eV": 20, "5 eV": 4.6}, "plasmonic_quality_−ε1/ε2_at_633_nm": 0.18, "colour_CIELAB": {"L*": 87, "a*": 0, "b*": -2, "C*": 3}, "sunlight_absorbed_by_an_opaque_piece_percent": 30, "daylight_through_a_10_nm_film_percent": 9, "width_of_hyperbolic_range_eV": 0.0, "absorption_of_a_small_sphere_in_water_um2_per_um3": {"400 to 700 nm": 7.2, "700 to 1350 nm": 2.6}, "mean_interband_ε2_from_800_to_2500_nm": 61}, "ground_state": {"method": "r²SCAN", "program": "dft", "energy_above_hull_meV_per_atom": 77, "magnetic_order": "none"}, "notes_on_the_results": {"notes": ["The free electrons' plasma energy is 4.75 eV (5.4 at 30° from a, 4.6 at 13° from c and 4.2 along b). The plasmon is given for light polarised in the direction in which the crystal conducts best. That polarisation's ε₁ first rises through zero at 0.85 eV, but with an ε₂ of 55 that is too damped to count as a plasmon. The lowest zero that is sharp, or has little loss, is the plasmon at 16.64 eV.", "For light polarised in the direction in which the crystal conducts best, the ε₂ of the transitions between bands is already over 1 at 0.3 eV, the lowest energy that is looked at, so no onset is given. A clear window, in which it stays under 1 just above the plasmon, is looked for only where the plasmon lies under 5 eV.", "At 633 nm, by axis, ε is −13 + 39i at 15° from c, −11 + 47i along b and 1.7 + 38i at 58° from a. Depending on the polarisation, the reflectance runs from 63 to 70%, a contrast of 7 points.", "The absorption of a small sphere of it in water has no strong, clear peak between 0.5 and 5 eV, but rises to 78 μm² per μm³ by 5 eV. The sphere's plasmon needs ε₁ near −3.5 and a small ε₂.", "From 1.22 eV to 2.12 eV, ε₁ is negative for one polarisation and positive for another, and that is the widest of several such stretches. But to count as hyperbolic it has to be larger in size than ε₂ in both, and no such range is 0.05 eV wide. Within that stretch it comes nearest at 1.37 eV, where ε is −12 + 68i at 21° from a and 8.1 + 48i at 64° from c."]}, "run_times": {"this_property": ["r²SCAN single point with independent-particle optics (11 atoms, 336 k-points, 168-point k-mesh for the optics, 102 bands, k·p interpolation between the k-points): 35 s on 16 vCPUs (AMD EPYC)."]}}